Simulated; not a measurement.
{"fragment": "P", "formula": "P", "face": "Cu(111)", "about": "Part of a network of reactions for the thermal atomic layer deposition of Cu on itself. The slab was cut from the crystal at rev-vdW-DF2's lattice (a = 3.608 Å), and is 6.2 Å thick, with its lowest 50% of atoms held. In rev-vdW-DF2's tests of this slab with Cl, CO and an adatom, a finer k-mesh than the energies' moved an energy of adsorption by up to 0.02 eV (1.4%), a wider cell (where the site was the same) by 0.03 eV (2.2%), and more held layers by 0.04 eV (3.0%), where the percentages are of those energies' mean size.", "method": "Plane-wave PAW DFT. rev-vdW-DF2 made the structures and vibrations, from starts that learned potentials proposed, and r²SCAN+rVV10, optB88-vdW and RPBE are single points on those structures. optB88-vdW is close kin to rev-vdW-DF2, so their agreement shows little, and RPBE has no dispersion, so it binds large fragments too weakly. A star marks what is adsorbed. Each fragment is alone in its cell on a clean face, where a film that grows is crowded and rough. Energies are electronic, with no zero-point energy unless they say so. The slab is Cu64, with its lowest 32 atoms held, in a cell of 0.90 nm² by 20 Å, with a dipole correction. Its k-mesh is 2×2 shifted for structures and 4×4 shifted for energies, which are extrapolated from a Gaussian smearing of 0.2 eV. Each energy had a search for lower electronic states. rev-vdW-DF2's also tested for a magnet, and the other methods have spin only where it found one. Free molecules and solids were relaxed in rev-vdW-DF2 too, in cells and meshes of their own, and each method has one cutoff for them and the slab. Atoms count as bonded within 1.22 times the sum of their covalent radii plus 0.1 Å, and hollows of different stacking aren't told apart. Wavenumbers are with the slab held still, so by the reduced mass the stretch of a bond to one of its atoms is too low, by up to about half where that atom is much the lighter.", "search": "The learned potential PET-MAD relaxed 32 starts, which were made by docking it at random sites. Another learned potential relaxed 48 more starts. DFT relaxed 4 of the proposed structures.", "known_errors": ["Against 9 binding energies of H, O and small molecules on Ru, Rh and Ir, derived from measurements, the mean absolute error was 0.33 eV (29% of the mean size) in rev-vdW-DF2, 0.49 (43%) in r²SCAN+rVV10, 0.33 (29%) in optB88-vdW and 0.29 (25%) in RPBE. In rev-vdW-DF2, all of them were too strong. RPBE's error is mostly that of NH₃ and two alkanes, which it binds too weakly or not at all. In rev-vdW-DF2, 7 differences between them of over 0.2 eV (0.61 on average) were 25% off, and 100% had the right sign. So rev-vdW-DF2 missed our pass mark (0.2 eV and 25%, with differences under 50% off and 85% right in sign). Trends between faces are barely tested. No measured case had a halogen, a precursor or a large ligand, or was on Mo or a compound.", "No measured case had B, Si, P, a bare cluster or a C–C scission, and the error in an energy of formation grows with each atom.", "A random 75 early fragments were searched again, about three times as hard and from another seed. In rev-vdW-DF2 that found a state over 0.1 eV lower (3% of a mean formation energy) in 6 of them, by at most 0.8 eV. The larger ones among them had had about 50 to 65 starts on PET-MAD, where later ones have 112."], "formation_energy_eV": {"reaction": "PH3(g) → P* + 1.5 H2(g)", "rev-vdW-DF2": -0.48, "r²SCAN+rVV10": -0.63, "optB88-vdW": -0.44, "RPBE": -0.06, "range": "0.57 eV, 142% of their mean size (0.19 eV without RPBE)", "signs": "agree"}, "in_rev-vdW-DF2": {"bonded": "P to 3 Cu", "bonds_to_the_slab_Å": {"P1–Cu(s)": [2.22, 2.22, 2.22]}, "bader_charge_e": -0.24, "work_function_eV": {"clean": 5.02, "with_it": 5.2}, "d_band_centre_of_the_bonded_atoms_when_clean_eV": -2.44, "largest_move_of_a_slab_atom_Å": 0.11, "wavenumbers_cm-1": "187 189 317", "poses_and_their_eV_above_it_on_the_structures_mesh": [["P to 3 Cu", 0.0], ["P to 3 Cu", 0.05]], "structure_Å": "P1 0.00 0.00 1.62; Cu(s) -0.01 -1.56 0.03; Cu(s) -1.36 0.79 0.05; Cu(s) 1.34 0.79 0.03"}, "run_times": ["a search for a fragment's poses with the learned potential PET-MAD (65 atoms): 48 s on 16 vCPUs (AMD EPYC).", "relaxations with a learned potential, and not DFT (65 atoms): 5 s on one shared H100.", "rev-vdW-DF2 relaxation of a slab, 5 runs (64 to 65 atoms): 33 to 154 s each on 16 vCPUs (AMD EPYC, Intel Xeon).", "rev-vdW-DF2 single point on a slab, with a search for lower electronic states, 3 runs (64 to 65 atoms): 17 to 555 s each on 16 vCPUs (AMD EPYC, Intel Xeon).", "r²SCAN+rVV10 single point on a slab, with a search for lower electronic states, 2 runs (64 to 65 atoms): 214 to 232 s each on 16 vCPUs (AMD EPYC, Intel Xeon).", "optB88-vdW single point on a slab, with a search for lower electronic states, 2 runs (64 to 65 atoms): 35 to 88 s each on 16 vCPUs (AMD EPYC, Intel Xeon).", "RPBE single point on a slab, with a search for lower electronic states, 2 runs (64 to 65 atoms): 31 to 66 s each on 16 vCPUs (AMD EPYC).", "rev-vdW-DF2 force constants of an adsorbate by finite differences in the DFT code (65 atoms): 200 s on 16 vCPUs (Intel Xeon)."]}